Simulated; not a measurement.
{"formula": "Ca2AlTiSi2O9F", "space_group": "P-1", "property": "spin–orbit splittings at the band edges", "method": {"name": "r²SCAN with spin–orbit coupling", "program": "dft", "known_error": "In our tests on 11 semiconductors with no atom heavier than tellurium, r²SCAN's split-off energies were typically 5% under the measured ones (in Carrier and Wei, arXiv:cond-mat/0403409), while its gaps are usually too narrow, and its spin splittings have had only one test against measurement (Sakano et al., arXiv:1205.3005)."}, "notes": ["The bands, and so the gap, were made self-consistent with spin–orbit coupling, with no atom moved.", "The crystal has an inversion, which with time reversal keeps every level twofold, so no band's spins are split.", "Coordinates of k are in the reciprocal axes of the conventional cell.", "The remaining notes are on the crystal's structure and ground state.", "In a wide-gap oxide of Ti, V, Nb, Ta, Mo or W, the gap in r²SCAN is typically 0 to 15% below the measured edge of absorption, by our tests."], "structure": {"cell": {"a": 5.388, "b": 6.99, "c": 10.32, "alpha": 106.65, "beta": 94.03, "gamma": 104.35}, "sites": [["Ca", "2i", 0.0024, 0.0847, 0.3319], ["Ca", "2i", 0.4986, 0.5844, 0.8357], ["Al", "1a", 0, 0, 0], ["Al", "1c", 0, 0.5, 0], ["Ti", "1f", 0.5, 0, 0.5], ["Ti", "1h", 0.5, 0.5, 0.5], ["Si", "2i", 0.023, 0.5902, 0.3353], ["Si", "2i", 0.4725, 0.9066, 0.1526], ["O", "2i", 0.0589, 0.4063, 0.8188], ["O", "2i", 0.1277, 0.8264, 0.442], ["O", "2i", 0.2344, 0.4589, 0.3391], ["O", "2i", 0.2449, 0.5392, 0.628], ["O", "2i", 0.2509, 0.9773, 0.8835], ["O", "2i", 0.26, 0.0385, 0.1486], ["O", "2i", 0.3544, 0.6644, 0.0524], ["O", "2i", 0.3911, 0.2155, 0.4662], ["O", "2i", 0.4447, 0.0977, 0.6926], ["F", "2i", 0.0988, 0.2844, 0.0356]], "relaxed_in": "r²SCAN", "starting_structure": "a calculated one from the Materials Project"}, "values": {"r²SCAN_gap_without_the_coupling_eV": 3.64, "r²SCAN_gap_with_the_coupling_eV": 3.64, "valence_top_at": "near k = (−0.15, 0.15, 0.4)", "conduction_bottom_at": "Γ", "valence_spin_splitting_meV": 0, "valence_spin_splitting_coefficient_α_eV_Å": 0, "conduction_spin_splitting_meV": 0, "conduction_spin_splitting_coefficient_α_eV_Å": 0}, "ground_state": {"method": "r²SCAN", "program": "dft", "energy_above_hull_meV_per_atom": 3, "magnetic_order": "none"}, "notes_on_the_results": {"notes": ["Without the coupling, neither edge is a threefold level that lies clear of the other bands, so no split-off energy is given."]}, "run_times": {"this_property": ["r²SCAN+SOC single point with band energies (32 atoms, 30 k-points, with a search for the band edges over many further k-points): 30 s on 16 vCPUs (AMD EPYC)."]}}